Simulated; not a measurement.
{"molecule": "Mo(CO)5(PH3)", "what": "The cross section and rate for the ionisation of pentacarbonyl(phosphine)molybdenum by electrons, with its polarisability, in the gas", "formula": "C5H3MoO5P", "ligands": {"CO": "carbonyl", "PH3": "phosphine"}, "about": "Each species is calculated as one molecule in vacuum, in its lowest form found. Molecules are chosen to fill series, and some have never been made.", "series": ["The ions of M(CO)5(PH3), in the gas", "The ions of Mo(CO)5L (L neutral), in the gas", "The ions of Mo(CO)ₙ(PH3), in the gas"], "method": {"structure": "The lowest form found of the neutral, a singlet, from starts that the learned potential OrbMol-v2 proposed. It was relaxed in ωB97X-D3(BJ), in PySCF.", "cross_section": "The binary-encounter-Bethe (BEB) model of Kim and Rudd (Phys. Rev. A 50, 3954), a formula with no fitted constant, on the binding and kinetic energies of Hartree–Fock orbitals from PySCF 2.15.1. Those are in def2-TZVP. The level with the largest share (100%) of the orbital that ωB97X-D3(BJ)'s ion lacks is moved to ωB97M-V's vertical ionisation energy, as is any that lies above that, and the others keep Hartree–Fock's energies, which are often too deep. The rates depend strongly on those levels, so they're rougher than the peak. It's the total over all the ions that a collision gives, but leaves out excitation followed by autoionisation. Orbitals of like energies are listed together. Atoms beyond Ne have that basis uncontracted, and SBKJC core potentials, after Huo and Kim (Chem. Phys. Lett. 319, 576). Ionisation from those cores is left out.", "on_G₀W₀'s_levels": "The same sum, on ωB97X-D3(BJ)'s orbitals in that basis, with their binding energies from PySCF's G₀W₀ (density-fitted, by analytic continuation), and with no level moved. Each estimates a band of the photoelectron spectrum, without spin–orbit coupling, though beyond about 20 eV a real band often breaks up into satellites. Levels that DFT puts deeper than 40 eV only keep DFT's energies, and are marked so. A level's make-up is Löwdin's, in the free atoms' orbitals.", "dipole_and_polarisability": "ωB97M-V without its VV10 term, in PySCF, with all electrons in x2c-TZVPPall and diffuse functions. The polarisability is the electronic part alone, from the dipole in small static fields."}, "checks_against_measurements": ["On 1 measured peak cross section of a transition metal's compound, BEB on Hartree–Fock's levels is off by 0.30 Å² (2.0%), but that is too few to judge. BEB on G₀W₀'s levels is off by 9.7%.", "The rates, and the cross sections away from the peak, aren't checked.", "On 23 measured first photoelectron bands of transition metals' compounds (mostly closed shells), G₀W₀ is off by a mean of 0.25 eV (2.6%) and at most 0.7 eV, which passes the limit of 5% that was set beforehand. Their deeper levels aren't checked.", "On 16 measured polarisabilities (of hydrides, halides, three metallocenes and OsO4), ωB97M-V is off by a mean of 0.31 Å³ (3.6%), which passes the limit of 6% that was set beforehand, as do its trends. It had no case like this one, so this counts as unchecked."], "vertical_ionisation_energy_eV": {"ωB97M-V": 7.86, "PBE0-D3(BJ)": 8.14, "r²SCAN-D4": 8.24, "B2GP-PLYP-D3(BJ)": 8.23}, "Hartree–Fock_orbitals_[binding_eV,kinetic_eV,electrons]": [[8.6, 43.1, 6, "moved to the ionisation energy"], [12.5, 22.1, 2], [15.3, 27.8, 4], [16.0, 42.3, 4], [16.9, 52.0, 6], [17.3, 52.7, 8], [17.6, 49.6, 10], [18.8, 48.4, 2], [21.7, 70.0, 8], [22.4, 60.2, 2], [24.6, 10.9, 2], [40.9, 77.5, 10], [49.8, 49.0, 6], [80.8, 32.6, 2], [309.5, 436.2, 10], [561.9, 794.4, 10]], "BEB_cross_section_Å²": {"8 eV": 0.0785, "10 eV": 1.26, "12 eV": 2.36, "15 eV": 3.92, "20 eV": 7.48, "30 eV": 14.4, "50 eV": 20.6, "70 eV": 22.5, "100 eV": 22.5, "200 eV": 18.6, "500 eV": 11.4, "1000 eV": 7.0}, "its_peak": {"eV": 84, "Å²": 22.7}, "BEB_rate_coefficient_for_Maxwellian_electrons_m³_per_s": {"kT = 2 eV": {"value": 1.3e-15, "with_the_methods'_highest_and_lowest_ionisation_energies": [9.8e-16, 1.3e-15]}, "kT = 3 eV": {"value": 6.8e-15, "with_the_methods'_highest_and_lowest_ionisation_energies": [5.7e-15, 6.8e-15]}, "kT = 5 eV": {"value": 3.3e-14, "with_the_methods'_highest_and_lowest_ionisation_energies": [3e-14, 3.3e-14]}, "kT = 10 eV": {"value": 1.5e-13, "with_the_methods'_highest_and_lowest_ionisation_energies": [1.4e-13, 1.5e-13]}}, "on_G₀W₀'s_levels": {"G₀W₀_levels_[binding_eV,kinetic_eV,electrons,make-up]": [[7.9, 45.3, 4, "66% Mo 4d"], [8.0, 46.8, 2, "63% Mo 4d, 23% O 2p"], [11.6, 24.5, 2, "60% P 3p"], [13.5, 46.8, 4, "36% C 2s, 24% C 2p"], [14.4, 49.4, 2, "25% Mo 4d, 23% O 2p"], [14.6, 25.8, 4, "38% P 3p, 36% H 1s"], [15.3, 54.1, 10, "60% O 2p, 26% C 2p"], [15.7, 50.7, 12, "61% O 2p, 32% C 2p"], [16.0, 52.4, 2, "41% O 2p, 22% C 2p"], [18.5, 70.0, 8, "54% O 2p, 20% O 2s"], [18.9, 57.6, 2, "32% O 2p, 28% C 2s"], [21.8, 10.6, 2, "56% P 3s, 35% H 1s"], [34.4, 78.6, 10, "58% O 2s"], [44.4, 49.2, 6, "96% Mo 4p", "DFT's"], [71.4, 32.9, 2, "93% Mo 4s", "DFT's"], [282.9, 435.4, 10, "99% C 1s", "DFT's"], [525.2, 793.7, 10, "100% O 1s", "DFT's"]], "BEB_cross_section_Å²": {"8 eV": 0.0511, "10 eV": 1.16, "12 eV": 2.25, "15 eV": 4.06, "20 eV": 9.23, "30 eV": 17.3, "50 eV": 24.1, "70 eV": 26.0, "100 eV": 25.8, "200 eV": 21.2, "500 eV": 12.8, "1000 eV": 7.86}, "its_peak": {"eV": 80, "Å²": 26.2}, "BEB_rate_coefficient_for_Maxwellian_electrons_m³_per_s": {"kT = 2 eV": 1.2e-15, "kT = 3 eV": 7.2e-15, "kT = 5 eV": 3.8e-14, "kT = 10 eV": 1.8e-13}, "agreement": "Its first level, at 7.85 eV, is within 1% of ωB97M-V's vertical ionisation energy without its spin–orbit shift. Its peak is 15% above that on Hartree–Fock's levels, and its rate at kT = 3 eV is 6% above theirs."}, "in_ωB97M-V": {"dipole_moment_D": 3.45, "mean_polarisability_Å³": 22.7}, "atoms_in_ωB97X-D3(BJ)_Å": "Mo 0.000 0.000 0.000; C -0.566 0.609 1.873; O -0.883 0.950 2.917; C 0.542 -0.616 -1.879; O 0.836 -0.963 -2.928; C 0.666 -1.775 0.780; O 1.033 -2.766 1.216; C 1.826 0.817 0.270; O 2.862 1.281 0.423; C -0.691 1.767 -0.774; O -1.080 2.753 -1.203; P -2.224 -0.983 -0.319; H -2.587 -1.528 -1.570; H -3.373 -0.184 -0.131; H -2.632 -2.075 0.477", "run_times": ["ωB97X-D3(BJ) relaxations of a neutral species, with its vibrations, and its single points in four functionals and with spin–orbit coupling, and its ions at that structure, its Hartree–Fock orbitals and its dipole in small fields, in PySCF (15 atoms): 1,351 s on 16 vCPUs (Intel Xeon).", "ωB97X-D3(BJ) single points of a neutral and its cation, with the neutral's Hartree–Fock orbitals and G0W0 levels, in PySCF (15 atoms): 448 s on 16 vCPUs (AMD EPYC)."]}